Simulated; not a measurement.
{"formula": "ErCo3B2", "space_group": "P6/mmm", "property": "magnetic ordering temperature, exchange couplings and magnons", "method": {"name": "r²SCAN linear response, with a classical Monte Carlo", "program": "Our DFT code and UppASD 6.0.2"}, "notes": ["The spins are turned slightly, with all the electrons free to relax, and the energy is mapped on E = −Σ J e·e over pairs of unit vectors, so a positive J favours parallel spins.", "The model leaves out anisotropy, which can hold a collinear order against a small gain.", "The Curie–Weiss temperature is much rougher than an ordering temperature, and can have the wrong sign where couplings compete.", "A coupling's neighbours are the number of such pairs that an atom of its first site has, on average.", "The remaining notes are on the crystal's structure and ground state.", "Er is calculated as trivalent, with its 4f electrons held in the core, so their moment and levels are left out. Its PAW file is pslibrary's, regenerated with an added f projector that was set by agreement with VASP.", "r²SCAN puts the magnetic metals Cr, Fe and Co too low in energy beside many of their compounds, so one that has been made can seem unstable, most of all where that element is among its competing phases.", "r²SCAN can give a metal moments that are too large, or that the real one lacks, and can choose the wrong order."], "caution": "Some of these results are doubtful; see the notes after them.", "structure": {"cell": {"a": 4.997, "c": 2.929}, "sites": [["Er", "1a", 0, 0, 0], ["Co", "3g", 0.5, 0, 0.5], ["B", "2c", "1/3", "2/3", 0]], "relaxed_in": "r²SCAN", "starting_structure": "a measured one from the Crystallography Open Database"}, "values": {"curie_temperature_without_4f_moments_K": null, "mean_field_temperature_without_4f_moments_K": null, "curie_weiss_temperature_without_4f_moments_K": 76, "model_keeps_the_order": false, "magnon_bandwidth_meV": null, "mean_spins_with_what_they_induce_μB": {"Co": 0.39}, "chief_couplings": [{"pair": "Co–Co", "distance_Å": 2.5, "neighbours": 4, "spins": "67% opposed", "J_meV": -4.6}, {"pair": "Co–Co", "distance_Å": 2.93, "neighbours": 0.667, "spins": "parallel", "J_meV": 24.5}, {"pair": "Co–Co", "distance_Å": 2.93, "neighbours": 1.33, "spins": "parallel", "J_meV": 18.1}, {"pair": "Co–Co", "distance_Å": 3.85, "neighbours": 5.33, "spins": "opposed", "J_meV": -1.2}, {"pair": "Co–Co", "distance_Å": 3.85, "neighbours": 2.67, "spins": "parallel", "J_meV": -0.7}, {"pair": "Co–Co", "distance_Å": 4.33, "neighbours": 4, "spins": "67% opposed", "J_meV": -0.5}, {"pair": "Co–Co", "distance_Å": 5.0, "neighbours": 1.33, "spins": "parallel", "J_meV": -2.5}, {"pair": "Co–Co", "distance_Å": 5.0, "neighbours": 2.67, "spins": "parallel", "J_meV": -1.6}, {"pair": "Co–Co", "distance_Å": 5.0, "neighbours": 2, "spins": "parallel", "J_meV": 0.0}, {"pair": "Co–Co", "distance_Å": 5.86, "neighbours": 2, "spins": "parallel", "J_meV": 6.6}]}, "ground_state": {"method": "r²SCAN", "program": "our DFT code", "energy_above_hull_meV_per_atom": 13, "magnetic_order_without_4f_moments": "ferrimagnetic", "kind_of_order_is_decided_in_this_method": false}, "notes_on_the_results": {"notes": ["In this calculation it is a metal. The 4f spins of Er are left out, since those electrons are held in the core. So these results are for the other spins alone. In the real crystal the 4f spins couple to those, which can change the order, its temperature and its magnons, most where the other spins' own couplings are weak.", "All of one atom's couplings add up to: Co +54.5 meV. In such a sum each counts as positive where it favours this order. The model fades them out between 12 and 24 Å, and each sum is of the faded ones, though the chief couplings are given whole. Pairs that the crystal's symmetry relates have different couplings in this order, which no Heisenberg model on a rigid lattice would give. The couplings are therefore averaged, and then add up to: Co +52.3 meV. In the model, parallel spins lie 17 meV per spin above this order, with the structure held.", "Cooled in UppASD, the model ends in a spiral or canted state, 7.8 meV per spin below this order. That gain is 22.9% of the cooled state's energy. In that state the Co–Co pairs at 2.50 Å that are parallel in this order have a mean cosine of −0.50, and the Co–Co pairs at 5.00 Å that are parallel in this order have a mean cosine of −0.33. That is for the averaged couplings. With those that were calculated, a small turn lowers this order's energy markedly, so a canted state or another order may lie lower.", "In a classical Monte Carlo (UppASD) the cooled state orders at 122 K, against 263 K in mean field. Since that state isn't the collinear order that was calculated, neither of its temperatures is given as a value. Couplings from small turns may not hold so far from the calculated order, so they suggest only that turning some spins would lower it. Moments this small change their size as they turn, which the model leaves out, so the temperatures may be wrong by a factor of two or more. In a ferrimagnet the Curie–Weiss temperature describes only the susceptibility far above the transition, and says little about the transition itself.", "The response is on a k-mesh of 1,700 points, with a smearing of 0.1 eV.", "A metal's distant couplings converge slowly. In our test on 142 metals of up to 16 atoms, by the force theorem, a k-mesh 1.5 times as fine, with the couplings faded out by 36 Å, changed the mean-field temperature by a median 1%. It changed those stiffnesses and magnon speeds that we would give as values by a median 3%, and one in ten by over 14%, and it reversed the order's stability against small turns in 9 of the metals."]}, "run_times": {"this_property": ["Our DFT code, r²SCAN single point (6 atoms, 224 k-points, spin-polarised, light settings): 7 s on 4 vCPUs (AMD EPYC).", "Our DFT code, r²SCAN single point with exchange couplings (6 atoms, 1,700 k-points, spin-polarised): 11 min on 8 vCPUs (Intel Xeon).", "UppASD, classical Heisenberg Monte Carlo temperature scan with the model's ground state (3 spins and 4,080 couplings per cell, supercells of some thousands of spins): 11 min on 4 vCPUs (Intel Xeon).", "Together these used 2.2 vCPU-hours."]}}